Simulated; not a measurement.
{"formula": "Zr6C2N", "space_group": "P4_2/mnm", "property": "electric field gradients and quadrupole couplings", "method": {"name": "r²SCAN", "program": "dft", "known_error": "In our tests on 74 crystals, 83 quadrupole couplings of various elements lay typically 10% from the measured ones, and within 25% four times in five, though small ones can be far off."}, "notes": ["The gradients are for atoms at rest. Vzz is the tensor's principal value of largest size. A coupling is the size of eQVzz/h, for the isotope's tabulated quadrupole moment Q (Stone, IAEA, INDC(NDS)-0833, 2021). A site's number counts its element's sites in the structure's order."], "caution": "Some of these results are doubtful; see the notes after them.", "structure": {"cell": {"a": 5.473, "c": 10.111}, "sites": [["Zr", "4f", 0.2971, 0.2971, 0], ["Zr", "8j", 0.2981, 0.2981, 0.3357], ["C", "4e", 0, 0, 0.3325], ["N", "2a", 0, 0, 0]], "relaxed_in": "r²SCAN", "starting_structure": "a calculated one from the Alexandria database"}, "values": {"sites": {"Zr1": {"Vzz_1e21_V_per_m2": 11.3, "asymmetry": 0.49, "isotope": "91Zr", "quadrupole_coupling_size_MHz": 48.1, "highest_NQR_line_MHz": 13.8}, "Zr2": {"Vzz_1e21_V_per_m2": 13.2, "asymmetry": 0.82, "isotope": "91Zr", "quadrupole_coupling_size_MHz": 56.3, "highest_NQR_line_MHz": 15.3}, "C": {"Vzz_1e21_V_per_m2": 0.55, "asymmetry": 0.28}, "N": {"Vzz_1e21_V_per_m2": -0.46, "asymmetry": 0.49, "Vzz_axis": "along c", "isotope": "14N", "quadrupole_coupling_size_MHz": 0.23, "highest_NQR_line_MHz": 0.2}}}, "ground_state": {"method": "r²SCAN", "program": "dft", "energy_above_hull_meV_per_atom": 52, "magnetic_order": "none"}, "notes_on_the_results": {"notes": ["By Löwdin's projections, N's p orbital along the axis of Vzz holds 1.41 electrons, and the two across it 1.40 each on average. These counts move charge from anions to cations, so they compare only between sites with like neighbours, and to about 0.03 electron. In our tests an imbalance of under 0.2 electron followed the gradient poorly.", "At Zr1, Zr2 and C, a coarser mesh of k-points may change the gradient by up to a quarter, or by 0.04 × 10²¹ V/m² where it is small.", "Where the asymmetry is near 1, Vzz's sign and axis say little."]}, "run_times": {"this_property": ["r²SCAN single point with electric field gradients (18 atoms, 648 k-points): 11 s on 16 vCPUs (AMD EPYC).", "r²SCAN single point with electric field gradients (18 atoms, 294 k-points): 26 s on 4 vCPUs (AMD EPYC).", "r²SCAN single point (18 atoms, 294 k-points): 28 s on 4 vCPUs (AMD EPYC).", "Together these used 6.5 vCPU-minutes."]}}